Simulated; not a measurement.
{"series": "O in place of the N on the dangling bonds in a stack of SiO₂ on the polar faces of Al₀.₂₅Ga₀.₇₅N", "what_changes": "the site", "about": "These values are gathered from the members' own records, and the series may have further members that aren't given here. A pair of members is compared in the methods that have both. The methods disagree on it if two put it in opposite orders, each by more than any stated margin, and it's otherwise too close to tell if one is within that margin. Signs are counted likewise. A percentage is null where the mean size is within the margin. Agreement between methods doesn't show that they're right.", "quantities": [{"quantity": "the energy that passivation takes up, in eV, with atoms exchanged with their elements and the Fermi level at mid-gap in Al₀.₂₅Ga₀.₇₅N", "methods_and_checks": ["Plane-wave PAW DFT, with waves that fade out about a cutoff of 510 eV and end at 561, the one k-point (¼, ¼, ¼) and 0.01 eV of Gaussian smearing. The meta-GGA r²SCAN and the screened hybrid HSE06 each relaxed all the atoms, at a fixed lattice. The learned potential PET-MAD proposed the forms. Each defect is in its lowest held charge, and a group such as OH is whole unless a note says otherwise. A layer's band edges are calculated apart, in the same functional on a k-mesh, and lined up by the potential at its inner atoms. They are the bulk material's, and lack a thin layer's confinement, though a monolayer's are those of the lone sheet. A crystal's have r²SCAN's shift from spin–orbit coupling, which nothing else has, and a glass's lie in the tails of its bands. Against 10 measured activation energies of H₂'s reaction with dangling bonds and of the H's loss, with zero-point terms, HSE06 was 0.35 eV off on average (16% of their size). That missed our marks, but beat predicting no change between like cases. The others' mean misses were: HISS 0.36 eV (17%), r²SCAN 0.39 eV (18%). At the Si and Ge of a channel, its barriers counted from H₂ in the gas were on average 0.33 eV too low (21%), and its energies to free an H atom 0.48 eV too high (18%). Some of the measured barriers count from H₂ dissolved in the oxide, which could move that first error by 0.1 eV (6%) either way. Those are all in Si, SiGe, SiC or SiO₂, and no other material's, passivant's or step's energy was checked. r²SCAN's anharmonic X–H stretches were on average 2.6% from 12 measured ones, some of them on free surfaces. That failed our check, as it did no better between like cases than predicting no change. Against 10 measured levels of dangling bonds at Si and SiC under SiO₂, HSE06 was 0.58 eV off on average (28% of the gap). That failed our check, as it did no better between like cases than predicting no change. On Si its +1/0 levels were on average 0.31 eV too low (28%), and its 0/−1 levels 0.13 eV too high (12%). On SiC those of a C adatom over a second-layer C, which may not be the measured centre, were 2.01 eV too high (62%). On the hollow site, which was tried afterwards, its +1/0 level was 0.43 eV too low (13%), and its 0/−1 level 0.92 eV too high (28%). Against 46 measured levels of main-group defects in bulk crystals, placed in the middle of such stacks' channels, HSE06 gave a value for 43, and was 0.13 eV off on average (7% of the gap). That missed our marks, but beat predicting no change between like cases. Against 24 measured levels of transition metals placed likewise, HSE06 was 0.18 eV off on average (13% of the gap). That passed our check. Against 9 measured levels in insulators, which are less surely assigned, HSE06 gave a value for 7, and was 0.54 eV off on average (8% of the insulator's calculated gap), mostly too low. That missed our marks, but beat predicting no change between like cases. Against 36 measured valence offsets at insulators, HSE06 was 0.73 eV off on average (36% of their size), mostly too low. That missed our marks, but beat predicting no change between like cases. HSE06's isotropic hyperfine couplings were a median of 22% from 9 measured ones. That missed our marks, but beat predicting no change between like cases. For SiO₂ on the polar faces of Al₀.₂₅Ga₀.₇₅N, the HSE06 barrier for holes from Al₀.₂₅Ga₀.₇₅N into amorphous SiO₂, at its (0001) face, is 2.27 eV (70%) under one laboratory's measurement."], "members": [{"member": "a dangling bond on N, backed by three Ga, at H173, 1.1 Å into the Al₀.₂₅Ga₀.₇₅N from interface 2, the N face, (000-1), of Al₀.₂₅Ga₀.₇₅N under SiO₂", "HSE06": -4.37, "HISS": -4.43, "r²SCAN": -4.26}, {"member": "a dangling bond on N, backed by three Ga, at H176, 1.1 Å into the Al₀.₂₅Ga₀.₇₅N from interface 2, the N face, (000-1), of Al₀.₂₅Ga₀.₇₅N under SiO₂", "note": "Bare: In HSE06's charge +1 every held start rebonded, so that the defect left the site at which it was made, or spread into the glass. A level to a charge that stayed includes that rearrangement, which needn't be undone when the carrier returns. Bare: In charge +1 the atoms ended in different forms in HSE06 and r²SCAN, so part of their difference is one of structure.", "HSE06": -4.38, "HISS": -4.44, "r²SCAN": -4.3}, {"member": "a dangling bond on N, backed by two Al and one Ga, at H174, 1.0 Å into the Al₀.₂₅Ga₀.₇₅N from interface 2, the N face, (000-1), of Al₀.₂₅Ga₀.₇₅N under SiO₂", "note": "At mid-gap HSE06 has the charge −1 when bare, and 0 with the passivant.", "HSE06": -4.59, "HISS": -4.67, "r²SCAN": -4.42}, {"member": "a dangling bond on N, backed by two Ga and one Al, at H175, 1.1 Å into the Al₀.₂₅Ga₀.₇₅N from interface 2, the N face, (000-1), of Al₀.₂₅Ga₀.₇₅N under SiO₂", "note": "At mid-gap HSE06 has the charge −1 when bare, and 0 with the passivant.", "HSE06": -4.48, "HISS": -4.56, "r²SCAN": -4.3}], "agreement": {"margin": 0.05, "all methods": {"on_each_member's_sign": {"agree": 4, "disagree": 0}, "on_each_pair's_order": {"agree": 3, "disagree": 0, "too_close_to_tell": 3}}, "HISS against HSE06": {"on_each_member's_sign": {"agree": 4, "disagree": 0}, "on_each_pair's_order": {"agree": 5, "disagree": 0, "too_close_to_tell": 1}, "mean_difference": -0.07, "mean_absolute_difference_as_percent_of_the_mean_size": 1.6, "mean_absolute_difference_in_changes_between_members_as_percent_of_their_mean_size": 10.5}, "r²SCAN against HSE06": {"on_each_member's_sign": {"agree": 4, "disagree": 0}, "on_each_pair's_order": {"agree": 3, "disagree": 0, "too_close_to_tell": 3}, "mean_difference": 0.135, "mean_absolute_difference_as_percent_of_the_mean_size": 3.0, "mean_absolute_difference_in_changes_between_members_as_percent_of_their_mean_size": 47.4}}}]}